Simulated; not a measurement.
{"formula": "FeTiO3", "space_group": "Cmcm", "property": "effective masses", "method": {"name": "r²SCAN+U without spin–orbit coupling or phonons, as the bare bands' conductivity masses, averaged over each edge's carriers at 300 K", "program": "The DFT code and BoltzTraP2 26.3.1"}, "notes": ["A carrier's mass is the harmonic mean over directions.", "The distance to the next band is the least at one k-point, among the states within 0.1 eV of the edge.", "The moments are held in their order, which a real crystal may have lost at 300 K. Another order, even of nearly the same energy, can halve or double a heavy mass.", "Values are capped at 50 mₑ. A heavier mass is only rough, and the interpolation's noise can make it far too light.", "These masses can depend strongly on the U, and with the same U two codes differed by a quarter in one of our tests. Real carriers in such a crystal may hop as small polarons, which are left out.", "The remaining notes are on the crystal's structure and ground state.", "In our tests on oxides, the gap in r²SCAN with a U missed measured ones by 0.5 eV on average, and was about as often too wide as too narrow.", "r²SCAN+U can choose the wrong magnetic order, or give one to a crystal that really has none."], "caution": "Some of these results are doubtful; see the notes after them.", "values": {"electron_mass_mₑ": 2.5, "electron_masses_by_direction_mₑ": {"along c": 1.5, "along a": 2.0, "along b": 36}, "electron_density_of_states_mass_mₑ": 2.9, "effective_density_of_conduction_states_at_300_K_per_cm3": 1.3e+20, "distance_to_the_next_conduction_band_of_its_spin_eV": 0.03, "hole_mass_mₑ": 26, "hole_masses_by_direction_mₑ": {"along a": 17, "along c": 18, "along b": "over 50"}, "hole_density_of_states_mass_mₑ": 22, "effective_density_of_valence_states_at_300_K_per_cm3": 2.5e+21, "distance_to_the_next_valence_band_of_its_spin_eV": 0.0}, "structure": {"cell": {"a": 5.331, "b": 10.402, "c": 5.334}, "sites": [["Fe", "4c", 0, 0.0875, 0.25], ["Ti", "4c", 0, 0.4348, 0.25], ["O", "4c", 0, 0.2695, 0.25], ["O", "8e", 0.2625, 0, 0]], "relaxed_in": "r²SCAN+U (U = 2.5 eV on Fe and 1.4 eV on Ti)", "starting_structure": "a calculated one from the Materials Project"}, "ground_state": {"method": "r²SCAN+U", "program": "dft", "energy_above_hull_meV_per_atom": 76, "magnetic_order": "antiferromagnetic"}, "notes_on_the_results": {"notes": ["Holes: 16.7 mₑ along a, 17.7 along c and over 1300 along b, with a harmonic mean of 25.6. Their density-of-states mass, with all bands and valleys, is 21.7 mₑ. At the edge's own wavevector, the next band of its spin lies 0.17 eV lower. Among the states within 0.1 eV of the edge, that vertical distance falls to zero.", "The magnetic cell is twice as large as the crystal's primitive cell. That folds the bands, so the next band can be the same one, brought from another wavevector.", "The remaining notes are on the crystal's structure and ground state.", "The crystal's relaxation began in space group P-1 with 10 atoms in the primitive cell, and ended within 0.03 Å of the higher symmetry of space group Cmcm.", "The crystal lies 76 meV per atom above another structure of this formula, one from the Materials Project in space group P-1."], "on_the_method": {"known_error": "We have no test on magnets or on bands as narrow as its holes', whose masses depend strongly on the functional and the U, and whose real carriers often hop as small polarons."}}, "run_times": {"this_property": ["r²SCAN+U single point with band energies, 6 runs (20 atoms, 144 k-points, spin-polarised): from 30 s (bands at 273 k-points) to 63 s (bands at 320 k-points) on 16 vCPUs, summing to 4.4 min.", "BoltzTraP2, band interpolation and Boltzmann transport (20 atoms, 10 bands, 627 irreducible k-points): 9 s on 4 vCPUs (AMD EPYC).", "Together these used 71 vCPU-minutes."]}}